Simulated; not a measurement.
{"material": "P6₃/mmc C(0001) on C2/m TaSb₂(20-1)", "family": "joints between two conductors", "design": {"substrate": "TaSb2", "film": "C P6_3/mmc", "fit": 1}, "method": "One abrupt interface between two stoichiometric slabs in vacuum, at 0 K, with the film strained to the substrate. Indices are on the axes of each space group's standard setting. Each crystal was relaxed beforehand in r²SCAN+rVV10 in VASP. The learned potential PET-MAD ranked its faces and endings, and with D3 chose the arrangement, and but for magnetic metals and some other magnets set the film's thinning and inner displacements and each slab's far face, which DFT holds as they are. r²SCAN+rVV10 in our DFT code (PAW, 480 eV, dipole correction) relaxed up to 6 Å on each side of the interface, and the same atoms of each slab alone, for up to three pairs of endings. The values are those of the pair with the highest work of separation less the cost of its two cuts, which is the potential's less what the bare slabs gain in DFT.", "check_against_measurements": {"summary": "The works were compared with published values for 30 pairs. The 6 pairs of solid elements, whose values rest on estimated surface energies, were 0.27 J/m² off (root mean square), but the 24 of a metal on a carbide, nitride or boride, mostly measured as liquid drops and then raised by 28% (the median by which the solid metals' calculated surface energies exceed their liquids' measured surface tensions), were 1.3 J/m² too high on average, and their differences hardly beat predicting none (1.15 against 1.26 J/m²). The work functions of 41 faces, nearly all of elements, were 0.31 eV off, and 0.11 eV too low on average. Works between other compounds, and the distance, are unchecked. About a fifth of the library was added after this comparison: most of its magnets, ordered alloys and semimetals, every crystal of over 24 atoms, and those with Pr, Nd or a noble gas.", "properties": {"work of separation": {"bar": "missed, with an error in a change of 1.18 J/m², against a bar of 0.45 and 1.44 for predicting no change", "least_change_taken_as_resolved": "1.45 J/m²"}, "contact potential": {"bar": "missed, with an error in a change of 0.41 eV, against a bar of 0.30 and 0.82 for predicting no change", "least_change_taken_as_resolved": "0.45 eV"}}}, "warnings": ["Nothing tests how far the two crystals would react in time, or whether this interface could be grown. Other faces, endings or oxygen contents can give very different values."], "caution": "Some of these results are doubtful; see the notes after them.", "substrate": {"formula": "TaSb2", "space_group": "C2/m", "lattice_lengths_A": [10.245, 3.672, 8.328], "face": "(20-1)", "cells_in_the_ending": 1, "outer_planes_before_relaxing": "Sb, Sb at 0.3 Å, Ta at 1.0 Å, Ta at 2.1 Å", "on_the_relaxed_bare_face": "each element's outermost atom lies at a depth of 0.0 Å for Sb and 1.0 Å for Ta", "bare_work_function_eV": 4.88}, "film": {"formula": "C", "space_group": "P6_3/mmc", "lattice_lengths_A": [2.456, 2.456, 6.64], "face": "(0001)", "cells_in_the_ending": 1, "outer_planes_before_relaxing": "C₂, C₂ at 3.3 Å", "note": "The lattice lengths are the unstrained crystal's, and the bare levels the strained film's.", "bare_work_function_eV": 4.18}, "fit": "21 cells of C(0001) on 4 of TaSb₂(20-1), with [11-20] along [010], in 106.3 Å² and 240 atoms; the film is strained by −0.3% and −2.8% in the plane and +0.1% along its normal", "values": {"work_of_separation_J_per_m2": 0.31, "shortest_distance_across_A": 3.46, "contact_potential_eV": -0.71}, "standard_errors": {"contact_potential_eV": 0.14}, "definitions": {"work_of_separation_J_per_m2": "The energy to part the interface into two relaxed slabs, with the film still strained.", "shortest_distance_across_A": "The shortest distance between an atom of the substrate and one of the film.", "contact_potential_eV": "The film's work function less the substrate's, on the bare faces that join.", "standard_errors": "Rough allowances for tied endings, a field in a slab, charge in r²SCAN's bands or a semimetal's gap on the k-mesh. They aren't statistical, and leave out the method's own error."}, "search": ["the learned potential PET-MAD, with D3's dispersion, relaxed 32 placings, and has a work of separation of 0.28 J/m² for this one", "TaSb₂ ends, before relaxing and in one cell of its face, in Sb, Sb at 0.3 Å, Ta at 1.0 Å, Ta at 2.1 Å", "C ends, before relaxing and in one cell of its face, in C₂, C₂ at 3.3 Å"], "other_endings": [], "bonding": "shortest distance across 3.46 Å (C–Sb, the film's atom first); contacts within 1.17 times their covalent radii and 0.7 Å of both atoms' shortest: none", "structure": {"cell_A": [[7.344, 0.0, 0.0], [-3.672, 14.468, 0.0], [0.0, 0.0, 40.96]], "symbols": "Sb Sb Ta Ta Sb Sb Sb Sb Ta Ta Sb Sb Sb Sb Ta Ta Sb Sb Sb Sb Ta Ta Sb Sb Sb Sb Ta Ta Sb Sb Sb Sb Ta Ta Sb Sb Sb Sb Ta Ta Sb Sb Sb Sb Ta Ta Sb Sb Sb Sb Ta Ta Sb Sb Sb Sb Ta Ta Sb Sb Sb Sb Ta Ta Sb Sb Sb Sb Ta Ta Sb Sb C C C C C C C C C C C C C C C C C C C C C C C C C C C C C C C C C C C C C C C C C C C C C C C C C C C C C C C C C C C C C C C C C C C C C C C C C C C C C C C C C C C C C C C C C C C C C C C C C C C C C C C C C C C C C C C C C C C C C C C C C C C C C C C C C C C C C C C C C C C C C C C C C C C C C C C C C C C C C C C C C C C C C C C C", "substrate_atoms": 72, "positions_from_the_learned_potential_A": [[-0.01, 6.51, 6.77], [-0.0, 2.45, 7.02], [1.83, 4.56, 7.88], [-0.0, 0.16, 8.95], [1.83, 2.24, 9.49], [-0.0, 5.35, 9.92], [1.84, 7.21, 11.86], [1.84, 3.08, 12.18], [-0.0, 5.16, 12.82], [1.84, 0.8, 13.97], [-0.0, 2.88, 14.6], [1.84, 5.99, 14.93], [1.84, 0.59, 16.85], [-0.01, 3.73, 17.29], [1.83, 5.82, 17.85], [0.0, 1.39, 18.86], [1.83, 3.47, 19.7], [-0.0, 6.73, 19.95], [-1.84, 13.74, 6.77], [-1.84, 9.69, 7.02], [-0.01, 11.8, 7.88], [-1.84, 7.39, 8.95], [-0.01, 9.47, 9.49], [-1.84, 12.58, 9.92], [-0.0, 14.44, 11.86], [0.0, 10.31, 12.18], [-1.84, 12.39, 12.82], [0.0, 8.04, 13.97], [-1.84, 10.11, 14.6], [0.0, 13.22, 14.93], [-0.01, 7.87, 16.86], [-1.84, 10.97, 17.29], [-0.0, 13.03, 17.87], [-1.84, 8.67, 18.89], [-0.01, 10.72, 19.82], [-1.84, 13.95, 20.02], [3.67, 6.51, 6.77], [3.67, 2.45, 7.02], [5.5, 4.56, 7.88], [3.67, 0.16, 8.95], [5.5, 2.24, 9.49], [3.67, 5.35, 9.92], [5.51, 7.21, 11.86], [5.51, 3.08, 12.18], [3.67, 5.16, 12.82], [5.51, 0.8, 13.97], [3.67, 2.88, 14.6], [5.51, 5.99, 14.93], [5.5, 0.59, 16.85], [3.67, 3.73, 17.29], [5.5, 5.82, 17.85], [3.67, 1.39, 18.86], [5.5, 3.46, 19.7], [3.67, 6.74, 19.93], [1.83, 13.74, 6.77], [1.83, 9.69, 7.02], [3.67, 11.8, 7.88], [1.83, 7.39, 8.95], [3.67, 9.47, 9.49], [1.83, 12.58, 9.92], [3.67, 14.44, 11.86], [3.67, 10.31, 12.18], [1.84, 12.39, 12.82], [3.67, 8.04, 13.97], [1.84, 10.11, 14.6], [3.67, 13.22, 14.93], [3.67, 7.87, 16.86], [1.83, 10.97, 17.3], [3.67, 13.03, 17.87], [1.83, 8.67, 18.89], [3.66, 10.72, 19.8], [1.83, 13.96, 20.01], [0.15, 13.3, 34.19], [3.83, 0.21, 34.19], [0.17, 13.27, 30.65], [-1.05, 13.96, 30.65], [0.17, 13.43, 27.29], [3.84, 0.34, 27.05], [0.17, 12.89, 23.88], [-1.05, 13.58, 23.78], [5.05, 0.9, 34.19], [5.05, 2.28, 34.19], [5.07, 0.87, 30.65], [3.84, 1.56, 30.65], [5.07, 1.01, 26.9], [5.07, 2.39, 26.64], [5.06, 0.49, 23.53], [3.84, 1.16, 23.4], [-2.29, 13.3, 34.19], [1.38, 0.21, 34.19], [-2.28, 13.27, 30.65], [-3.5, 13.96, 30.65], [-2.28, 13.43, 27.28], [1.39, 0.34, 27.04], [-2.28, 12.89, 23.87], [3.84, 13.57, 23.76], [2.6, 0.9, 34.19], [2.6, 2.28, 34.19], [2.62, 0.87, 30.65], [1.4, 1.56, 30.65], [2.61, 1.02, 26.9], [2.62, 2.39, 26.64], [2.61, 0.48, 23.52], [1.39, 1.16, 23.38], [3.83, 2.96, 34.19], [3.83, 4.35, 34.19], [3.84, 2.94, 30.65], [2.62, 3.62, 30.65], [3.84, 3.07, 26.53], [3.84, 4.47, 26.46], [3.84, 2.53, 23.15], [2.62, 3.22, 23.05], [2.6, 13.3, 34.19], [6.27, 0.21, 34.19], [2.62, 13.27, 30.65], [1.4, 13.96, 30.65], [2.62, 13.43, 27.29], [6.29, 0.34, 27.04], [2.62, 12.89, 23.86], [1.4, 13.58, 23.78], [0.15, 0.9, 34.19], [0.15, 2.28, 34.19], [0.17, 0.87, 30.65], [6.29, 1.56, 30.65], [0.17, 1.01, 26.9], [0.17, 2.39, 26.64], [0.17, 0.48, 23.52], [6.29, 1.16, 23.38], [1.38, 2.96, 34.19], [1.38, 4.35, 34.19], [1.4, 2.94, 30.65], [0.17, 3.62, 30.65], [1.4, 3.07, 26.53], [1.39, 4.47, 26.45], [1.39, 2.53, 23.13], [0.17, 3.22, 23.03], [2.6, 5.03, 34.19], [2.6, 6.41, 34.19], [2.62, 5.01, 30.65], [1.4, 5.69, 30.65], [2.62, 5.16, 26.49], [2.62, 6.54, 26.68], [2.61, 4.61, 22.99], [1.39, 5.31, 23.0], [3.83, 7.1, 34.19], [3.83, 8.48, 34.19], [3.84, 7.07, 30.65], [2.62, 7.76, 30.65], [3.84, 7.22, 26.82], [3.85, 8.59, 27.09], [3.84, 6.68, 23.26], [2.61, 7.37, 23.37], [6.27, 2.96, 34.19], [-1.07, 4.35, 34.19], [6.29, 2.94, 30.65], [5.07, 3.62, 30.65], [6.29, 3.07, 26.53], [-1.05, 4.47, 26.45], [6.29, 2.53, 23.14], [5.06, 3.22, 23.07], [0.15, 5.03, 34.19], [0.15, 6.41, 34.19], [0.17, 5.01, 30.65], [-1.05, 5.69, 30.65], [0.17, 5.16, 26.49], [0.17, 6.54, 26.68], [0.17, 4.61, 22.96], [-1.05, 5.3, 23.03], [1.38, 7.1, 34.19], [1.38, 8.48, 34.19], [1.4, 7.07, 30.65], [0.17, 7.76, 30.65], [1.4, 7.22, 26.81], [1.4, 8.59, 27.1], [1.39, 6.69, 23.2], [0.17, 7.37, 23.34], [2.6, 9.16, 34.19], [2.6, 10.55, 34.19], [2.62, 9.14, 30.65], [1.4, 9.82, 30.65], [2.62, 9.26, 27.23], [2.62, 10.65, 27.4], [2.61, 8.74, 23.64], [1.4, 9.42, 23.75], [5.05, 5.03, 34.19], [5.05, 6.41, 34.19], [5.07, 5.01, 30.65], [3.84, 5.69, 30.65], [5.06, 5.16, 26.49], [5.07, 6.54, 26.68], [5.06, 4.61, 23.01], [3.84, 5.3, 23.06], [-1.07, 7.1, 34.19], [-1.07, 8.48, 34.19], [-1.05, 7.07, 30.65], [5.07, 7.76, 30.65], [-1.06, 7.22, 26.81], [-1.05, 8.59, 27.1], [-1.06, 6.69, 23.23], [5.06, 7.37, 23.38], [0.15, 9.16, 34.19], [0.15, 10.55, 34.19], [0.17, 9.14, 30.65], [-1.05, 9.82, 30.65], [0.17, 9.27, 27.23], [0.17, 10.65, 27.39], [0.17, 8.74, 23.63], [-1.06, 9.42, 23.75], [1.38, 11.23, 34.19], [1.38, 12.62, 34.19], [1.4, 11.21, 30.65], [0.17, 11.89, 30.65], [1.4, 11.34, 27.43], [1.4, 12.74, 27.37], [1.39, 10.8, 23.91], [0.17, 11.5, 23.94], [-2.29, 9.16, 34.19], [-2.29, 10.55, 34.19], [-2.28, 9.14, 30.65], [3.84, 9.82, 30.65], [-2.27, 9.27, 27.22], [-2.28, 10.65, 27.39], [5.06, 8.73, 23.64], [3.84, 9.42, 23.76], [-1.07, 11.23, 34.19], [-1.07, 12.62, 34.19], [-1.05, 11.21, 30.65], [-2.28, 11.89, 30.65], [-1.05, 11.35, 27.43], [-1.05, 12.74, 27.37], [-1.05, 10.8, 23.92], [-2.28, 11.5, 23.94], [3.83, 11.23, 34.19], [3.83, 12.62, 34.19], [3.84, 11.21, 30.65], [2.62, 11.89, 30.65], [3.84, 11.35, 27.43], [3.85, 12.74, 27.37], [3.84, 10.8, 23.91], [2.62, 11.49, 23.93]], "relaxed_positions_A": [[-0.01, 6.51, 6.77], [-0.0, 2.45, 7.02], [1.83, 4.56, 7.88], [-0.0, 0.16, 8.95], [1.83, 2.24, 9.49], [-0.0, 5.35, 9.92], [1.84, 7.21, 11.86], [1.84, 3.08, 12.18], [0.0, 5.16, 12.82], [1.84, 0.8, 13.97], [0.0, 2.88, 14.6], [1.84, 5.99, 14.93], [1.83, 0.6, 16.88], [0.0, 3.71, 17.36], [1.83, 5.84, 17.86], [-0.0, 1.36, 18.94], [1.83, 3.46, 19.81], [-0.0, 6.67, 19.96], [-1.84, 13.74, 6.77], [-1.84, 9.69, 7.02], [-0.01, 11.8, 7.88], [-1.84, 7.39, 8.95], [-0.01, 9.47, 9.49], [-1.84, 12.58, 9.92], [0.0, 14.44, 11.86], [0.0, 10.31, 12.18], [-1.84, 12.39, 12.82], [0.0, 8.04, 13.97], [-1.84, 10.11, 14.6], [0.0, 13.22, 14.93], [-0.0, 7.86, 16.88], [-1.84, 10.95, 17.38], [-0.01, 13.06, 17.88], [-1.84, 8.62, 18.95], [-0.01, 10.71, 19.9], [-1.84, 13.88, 20.01], [3.67, 6.51, 6.77], [3.67, 2.45, 7.02], [5.5, 4.56, 7.88], [3.67, 0.16, 8.95], [5.5, 2.24, 9.49], [3.67, 5.35, 9.92], [5.51, 7.21, 11.86], [5.51, 3.08, 12.18], [3.67, 5.16, 12.82], [5.51, 0.8, 13.97], [3.67, 2.88, 14.6], [5.51, 5.99, 14.93], [5.5, 0.6, 16.88], [3.67, 3.71, 17.36], [5.5, 5.84, 17.86], [3.67, 1.36, 18.94], [5.5, 3.46, 19.8], [3.66, 6.67, 19.96], [1.83, 13.74, 6.77], [1.83, 9.69, 7.02], [3.67, 11.8, 7.88], [1.83, 7.39, 8.95], [3.67, 9.47, 9.49], [1.83, 12.58, 9.92], [3.67, 14.44, 11.86], [3.67, 10.31, 12.18], [1.84, 12.39, 12.82], [3.67, 8.04, 13.97], [1.84, 10.11, 14.6], [3.67, 13.22, 14.93], [3.67, 7.86, 16.88], [1.83, 10.95, 17.38], [3.67, 13.06, 17.88], [1.83, 8.62, 18.95], [3.67, 10.72, 19.9], [1.83, 13.88, 20.01], [0.15, 13.45, 34.02], [3.82, 0.36, 34.02], [0.17, 13.42, 30.48], [-1.06, 14.11, 30.48], [0.18, 13.41, 27.27], [3.85, 0.32, 27.07], [0.17, 12.89, 23.98], [-1.05, 13.57, 23.89], [5.05, 1.05, 34.02], [5.05, 2.43, 34.02], [5.06, 1.02, 30.48], [3.84, 1.71, 30.48], [5.07, 1.0, 26.95], [5.07, 2.37, 26.73], [5.07, 0.48, 23.64], [3.85, 1.16, 23.51], [-2.3, 13.45, 34.02], [1.37, 0.36, 34.02], [-2.28, 13.42, 30.48], [-3.5, 14.11, 30.48], [-2.27, 13.41, 27.27], [1.4, 0.32, 27.07], [-2.27, 12.89, 23.98], [3.84, 13.57, 23.88], [2.6, 1.05, 34.02], [2.6, 2.43, 34.02], [2.62, 1.02, 30.48], [1.39, 1.71, 30.48], [2.62, 1.0, 26.95], [2.62, 2.37, 26.73], [2.62, 0.48, 23.64], [1.4, 1.15, 23.5], [3.82, 3.11, 34.02], [3.82, 4.5, 34.02], [3.84, 3.09, 30.48], [2.62, 3.77, 30.48], [3.85, 3.06, 26.65], [3.85, 4.45, 26.61], [3.85, 2.53, 23.29], [2.62, 3.22, 23.22], [2.6, 13.45, 34.02], [6.27, 0.36, 34.02], [2.62, 13.42, 30.48], [1.39, 14.11, 30.48], [2.62, 13.41, 27.27], [6.3, 0.32, 27.07], [2.62, 12.89, 23.98], [1.4, 13.57, 23.89], [0.15, 1.05, 34.02], [0.15, 2.43, 34.02], [0.17, 1.02, 30.48], [6.29, 1.71, 30.48], [0.18, 1.0, 26.95], [0.18, 2.38, 26.73], [0.17, 0.47, 23.63], [6.29, 1.15, 23.5], [1.37, 3.11, 34.02], [1.37, 4.5, 34.02], [1.39, 3.09, 30.48], [0.17, 3.77, 30.48], [1.4, 3.06, 26.65], [1.4, 4.45, 26.6], [1.4, 2.53, 23.28], [0.17, 3.22, 23.21], [2.6, 5.18, 34.02], [2.6, 6.56, 34.02], [2.62, 5.16, 30.48], [1.39, 5.84, 30.48], [2.62, 5.14, 26.65], [2.63, 6.52, 26.82], [2.62, 4.61, 23.2], [1.4, 5.3, 23.23], [3.82, 7.25, 34.02], [3.82, 8.63, 34.02], [3.84, 7.22, 30.48], [2.62, 7.91, 30.48], [3.85, 7.2, 26.94], [3.85, 8.58, 27.17], [3.85, 6.68, 23.45], [2.62, 7.36, 23.55], [6.27, 3.11, 34.02], [-1.07, 4.5, 34.02], [6.29, 3.09, 30.48], [5.06, 3.77, 30.48], [6.29, 3.06, 26.65], [-1.05, 4.45, 26.6], [6.29, 2.53, 23.29], [5.07, 3.22, 23.22], [0.15, 5.18, 34.02], [0.15, 6.56, 34.02], [0.17, 5.16, 30.48], [-1.06, 5.84, 30.48], [0.18, 5.14, 26.64], [0.18, 6.52, 26.82], [0.17, 4.61, 23.19], [-1.05, 5.3, 23.24], [1.37, 7.25, 34.02], [1.37, 8.63, 34.02], [1.39, 7.22, 30.48], [0.17, 7.91, 30.48], [1.4, 7.2, 26.94], [1.4, 8.58, 27.17], [1.4, 6.68, 23.42], [0.17, 7.37, 23.55], [2.6, 9.31, 34.02], [2.6, 10.7, 34.02], [2.62, 9.29, 30.48], [1.39, 9.97, 30.48], [2.62, 9.26, 27.26], [2.63, 10.65, 27.37], [2.62, 8.73, 23.8], [1.4, 9.42, 23.9], [5.05, 5.18, 34.02], [5.05, 6.56, 34.02], [5.06, 5.16, 30.48], [3.84, 5.84, 30.48], [5.07, 5.14, 26.65], [5.07, 6.52, 26.82], [5.07, 4.61, 23.2], [3.85, 5.3, 23.26], [-1.07, 7.25, 34.02], [-1.07, 8.63, 34.02], [-1.06, 7.22, 30.48], [5.06, 7.91, 30.48], [-1.05, 7.2, 26.94], [-1.05, 8.57, 27.16], [-1.05, 6.68, 23.43], [5.07, 7.36, 23.56], [0.15, 9.31, 34.02], [0.15, 10.7, 34.02], [0.17, 9.29, 30.48], [-1.06, 9.97, 30.48], [0.17, 9.26, 27.26], [0.18, 10.64, 27.37], [0.17, 8.74, 23.79], [-1.05, 9.42, 23.9], [1.37, 11.38, 34.02], [1.37, 12.77, 34.02], [1.39, 11.36, 30.48], [0.17, 12.04, 30.48], [1.4, 11.33, 27.39], [1.4, 12.72, 27.34], [1.4, 10.81, 24.04], [0.18, 11.5, 24.06], [-2.3, 9.31, 34.02], [-2.3, 10.7, 34.02], [-2.28, 9.29, 30.48], [3.84, 9.97, 30.48], [-2.27, 9.26, 27.26], [-2.27, 10.65, 27.37], [5.07, 8.74, 23.79], [3.84, 9.42, 23.9], [-1.07, 11.38, 34.02], [-1.07, 12.77, 34.02], [-1.06, 11.36, 30.48], [-2.28, 12.04, 30.48], [-1.05, 11.33, 27.39], [-1.05, 12.72, 27.34], [-1.05, 10.81, 24.04], [-2.28, 11.49, 24.06], [3.82, 11.38, 34.02], [3.82, 12.77, 34.02], [3.84, 11.36, 30.48], [2.62, 12.04, 30.48], [3.85, 11.34, 27.39], [3.85, 12.73, 27.34], [3.85, 10.8, 24.04], [2.62, 11.5, 24.06]], "largest_force_eV_per_A": 0.14}, "notes_on_the_results": {"warnings": ["TaSb₂ has few states at its Fermi level, which its faces, strain or doping can therefore move, and it's calculated without spin–orbit coupling.", "C has few states at its Fermi level, which its faces, strain or doping can therefore move, and it's calculated without spin–orbit coupling. On this k-mesh its slab shows a gap of 0.29 eV, within which that level is unsure, and the standard errors allow half of it."]}, "run_times": ["structure search with the learned potential PET-MAD and D3 (240 atoms): 1,155 s on 16 vCPUs (AMD EPYC).", "r²SCAN+rVV10 relaxation of a slab in our DFT code, 3 runs (72 to 240 atoms): 117 to 908 s each on 16 vCPUs (AMD EPYC).", "r²SCAN+rVV10 single point of a slab in our DFT code (240 atoms): 616 s on 60 vCPUs (AMD EPYC).", "r²SCAN+rVV10 single point of a slab in our DFT code, 2 runs (72 to 168 atoms): 244 to 307 s each on 16 vCPUs (AMD EPYC)."]}